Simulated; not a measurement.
{"material": "amorphous Hf₄₅Si₃₄Al₁₁Y₁₀ oxide", "nominal_atomic_percent": {"Al": 3.8, "Hf": 15.54, "O": 65.46, "Si": 11.74, "Y": 3.45}, "how_its_cells_were_made": "The learned potential PET-MAD-S 1.6 cooled 6 melts of about 101 atoms (starting temperature 4000 to 4500 K) at 89 to 99 K/ps, with its pressure corrected to DFT's, to 45% of their starting temperature, and then to 300 K in a few ps. VASP, in r²SCAN+rVV10 without spin, then relaxed each glass's atoms and volume at 0 K. Springs kept the hot anions from pairing. So fast a quench leaves more disorder than a real glass has, and the composition may really crystallise or unmix.", "cell": "Number 3 of 6. One cell's values scatter about the glass's.", "atoms_in_the_cell": {"Al": 4, "Hf": 15, "O": 66, "Si": 12, "Y": 4}, "structure": {"method": "A learned potential's quench, last relaxed in r²SCAN+rVV10 by our DFT code.", "cubic_cell_side_angstrom": 10.926, "positions_angstrom": {"Al": [[2.2, 9.74, 9.41], [6.72, 0.32, 7.25], [2.55, 8.3, 3.06], [1.48, 2.43, 6.76]], "Hf": [[10.55, 3.7, 4.77], [7.02, 1.45, 4.39], [9.08, 2.89, 7.62], [3.32, 10.9, 7.04], [5.16, 0.46, 9.89], [10.62, 9.1, 2.92], [9.87, 1.54, 2.53], [5.12, 3.01, 7.39], [9.01, 4.33, 0.1], [3.5, 2.97, 4.53], [1.17, 6.83, 0.16], [5.5, 8.01, 2.69], [1.4, 3.7, 1.28], [8.95, 6.37, 5.81], [4.14, 5.38, 2.06]], "O": [[5.09, 9.46, 10.41], [0.39, 2.91, 3.03], [9.44, 4.55, 6.48], [2.28, 5.6, 1.26], [7.14, 5.62, 5.03], [10.91, 5.09, 0.47], [7.18, 2.35, 7.41], [6.05, 4.92, 7.18], [3.07, 3.73, 2.67], [4.49, 4.76, 5.02], [6.3, 8.54, 4.42], [7.81, 0.3, 5.86], [0.8, 10.54, 9.99], [1.23, 3.42, 8.16], [5.51, 1.06, 0.83], [8.86, 2.57, 4.21], [7.1, 4.83, 9.78], [5.06, 7.08, 6.21], [3.64, 7.01, 3.31], [7.17, 2.91, 0.35], [10.89, 7.81, 9.84], [3.84, 10.18, 5.3], [5.91, 9.6, 6.99], [9.53, 8.08, 1.64], [6.29, 2.88, 2.82], [10.05, 10.83, 3.94], [9.61, 5.35, 4.08], [1.91, 5.81, 9.36], [10.56, 2.28, 6.27], [5.94, 6.05, 2.79], [9.12, 3.37, 1.76], [5.53, 2.38, 5.34], [9.29, 0.26, 10.66], [9.09, 9.37, 8.61], [1.39, 8.86, 4.29], [4.79, 7.17, 9.16], [3.28, 0.22, 9.3], [5.34, 2.7, 9.46], [2.68, 8.3, 10.36], [1.64, 3.5, 5.26], [9.25, 6.73, 7.96], [5.74, 0.14, 3.62], [4.52, 7.26, 0.91], [10.12, 7.81, 4.77], [6.98, 8.35, 1.44], [7.87, 1.01, 2.25], [9.48, 3.41, 9.4], [0.2, 1.93, 0.64], [0.17, 9.09, 6.74], [1.46, 0.62, 6.79], [7.48, 7.63, 6.59], [9.44, 0.89, 8.11], [7.14, 0.1, 9.05], [10.85, 10.67, 1.64], [3.83, 9.53, 2.78], [5.02, 4.48, 0.51], [2.73, 9.08, 7.83], [1.45, 6.82, 6.1], [2.38, 3.43, 10.52], [3.34, 2.23, 6.58], [8.18, 5.9, 1.21], [1.26, 8.14, 1.86], [3.3, 1.19, 3.66], [3.66, 4.43, 8.18], [5.11, 0.89, 7.73], [8.28, 7.54, 10.18]], "Si": [[10.89, 0.4, 0.13], [8.22, 7.5, 0.93], [6.03, 3.79, 10.44], [6.66, 1.89, 1.57], [8.75, 10.84, 9.19], [0.64, 8.1, 5.6], [9.51, 7.87, 9.06], [2.29, 4.2, 9.09], [5.67, 5.57, 5.73], [6.17, 8.39, 6.0], [4.34, 8.05, 10.45], [4.17, 10.78, 3.83]], "Y": [[10.23, 0.01, 6.17], [7.71, 4.68, 3.06], [3.0, 6.83, 7.64], [6.79, 6.58, 8.56]]}}, "density": {"method": "The volume that VASP's r²SCAN+rVV10 gave after the learned potential's quench.", "known_error": "It was 4% from the measured density (root mean square) in 45 oxide glasses and dense films.", "g_per_cm3": 5.77}, "thermal_conductivity": {"method": "Calculated by the harmonic theory of Allen and Feldman, in r²SCAN+rVV10 without spin, by our plane-wave PAW DFT code. That relaxed the cell's atoms again at its volume, to 0.003 eV/Å, and found its force constants by perturbation theory, at 500 eV and Γ. They were interpolated to 4×4×4 wavevectors, with the long-ranged forces of the Born charges. A mode's diffusivity sums its couplings to the others by the heat flux, and we gave that sum's delta function a Gaussian's standard deviation of 1.3 meV, which is four spacings of the lower half of the modes. The modes have Bose–Einstein statistics, and the structure is frozen at every temperature. Anharmonicity, the long free paths of sound waves, any electrons' heat and a film's interfaces are left out.", "known_error": "It usually reads low, and it failed its check on films. For about 55 bulk oxide glasses at room temperature, it gave a median 0.8 of the measured value, and 0.65 to 1.1 for eight in ten. About a quarter of those were measured as diffusivities, which we multiplied by our own heat capacities. For 19 oxide and nitride films the median was 0.8 too, but that range was 0.5 to 1.6, and it predicted the changes between one laboratory's films no better than assuming none. In–Zn and In–Ga–Zn oxides read 0.45 to 0.75, and no oxide of Hf or Zr could be checked. Other temperatures are nearly unchecked, and the cold values can be much lower still, as Si₃N₄'s was at 100 K.", "at_300_k_w_per_m_k": 0.693, "along_x_y_and_z_at_300_k_w_per_m_k": [0.723, 0.672, 0.685], "by_temperature_w_per_m_k": {"100 K": 0.355, "150 K": 0.483, "200 K": 0.575, "250 K": 0.643, "300 K": 0.693, "400 K": 0.76, "500 K": 0.8, "600 K": 0.826}}, "dielectric_response": {"method": "Perturbation theory in r²SCAN+rVV10 by our DFT code, on a shifted 2×2×2 mesh, with the ions' part from the harmonic modes at Γ. One soft mode can dominate that part in a cell.", "known_error": "These weren't themselves checked against measurements. In 356 oxide cells both constants were a median 2% above those of a method in VASP, whose static constant erred by about 25% against measured oxides. That one was 1.6 to 1.8 times too high for five of nine films with much La or Zr, and only 0.4 to 0.6 of the four highest measured constants, those of Nb₂O₅, SrTa₂O₆, LaLuO₃ and a bismuth borate.", "electronic_dielectric_constant": 3.33, "static_dielectric_constant": 11.9, "mean_born_charges_e": {"Al": 2.82, "Hf": 4.75, "O": -2.1, "Si": 3.43, "Y": 3.79}}, "run_times": ["r²SCAN+rVV10 relaxation, perturbation theory with a field and Allen–Feldman sums in our DFT code (101 atoms): 699 s on 16 vCPUs (AMD EPYC)."]}